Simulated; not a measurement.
{"formula": "Ca2Pt2Sn", "space_group": "C2/c", "property": "plasma frequency and Fermi velocity", "method": {"name": "r²SCAN", "program": "The DFT code and BoltzTraP2 26.3.1", "known_error": "In our tests on 28 metals, its plasma frequencies missed the measured ones by 13% in the median and were mostly too high, most of all in the magnets Fe and FeSn, at 1.7 and 2.6 times the measured."}, "notes": ["BoltzTraP2 interpolated the bands from 690 irreducible k-points. The sums over the Fermi surface are at 300 K, without spin–orbit coupling. The plasma frequency is Drude's, unscreened. All electrons are taken to have one mean free path λ, which isn't calculated. Correlations that make electrons heavier are left out."], "structure": {"cell": {"a": 9.958, "b": 5.662, "c": 8.233, "beta": 103.23}, "sites": [["Ca", "8f", 0.1505, 0.1445, 0.1501], ["Pt", "8f", 0.1337, 0.3645, 0.4986], ["Sn", "4e", 0, 0.6466, 0.25]], "relaxed_in": "r²SCAN", "starting_structure": "a calculated one, made by putting other elements into a structure from the Materials Project or the Crystallography Open Database and relaxing it with the learned potential PET-OMat"}, "values": {"plasma_frequency_eV": 3.48, "rms_fermi_velocity_1e5_m_per_s": 4.56, "resistivity_times_mean_free_path_1e-16_ohm_m2": 20.0, "lowest_plasma_frequency_eV": 2.62, "highest_plasma_frequency_eV": 4.73, "resistivity_times_mean_free_path_along_best_axis_1e-16_ohm_m2": 11.8, "resistivity_times_mean_free_path_along_worst_axis_1e-16_ohm_m2": 30.8}, "ground_state": {"method": "r²SCAN", "program": "dft", "energy_above_hull_meV_per_atom": 0, "magnetic_order": "none"}, "notes_on_the_results": {"notes": ["The plasma frequency is 4.73 eV at 8° from c, 2.68 along b and 2.62 at 8° from the normal to the bc plane, with a root mean square of 3.48. On their own k-mesh, these sums have 0.51 states per eV and atom at the Fermi level.", "The resistivity times λ is 11.8 × 10⁻¹⁶ Ω m² at 10° from c, 30.1 at 10° from the normal to the bc plane and 30.8 along b, with a harmonic mean of 20.0."]}, "run_times": {"this_property": ["r²SCAN single point with band energies, 5 runs (10 atoms, 200 k-points): from 18 s (bands at 93 k-points) to 32 s (bands at 320 k-points) on 16 vCPUs (AMD EPYC), summing to 2.2 min.", "BoltzTraP2, band interpolation and Boltzmann transport, 3 runs (10 atoms, 4 bands): from 3 s (93 irreducible k-points) to 6 s (690 irreducible k-points) on 4 vCPUs (AMD EPYC), summing to 13 s.", "Together these used 36 vCPU-minutes."]}}